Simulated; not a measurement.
{"formula": "V4Ir5Al", "space_group": "P4/mmm", "property": "Mössbauer parameters", "of": {"nucleus": "193Ir"}, "method": {"name": "r²SCAN", "program": "dft", "known_error": "These runs use the DFT code's usual PAW data, as the ground state did."}, "notes": ["The hyperfine field rests on the calculated magnetic order, leaves out its orbital and dipolar parts, which can be as large, and isn't given as a value. It has hardly been tested at this nucleus, and may be several times off.", "Spin–orbit coupling is left out, which can move the gradients at and beside Ir. In our tests it moved some heavy elements' by next to nothing, and Bi's in Bi₂Se₃ by over half.", "The gradients are those of the magnetic state, whose order, uneven filling of the orbitals or slight distortion can give a site a gradient or an asymmetry that the structure's symmetry forbids.", "The remaining notes are on the crystal's structure and ground state.", "r²SCAN can give a metal moments that are too large, or that the real one lacks, and can choose the wrong order."], "caution": "Some of these results are doubtful; see the notes after them.", "values": {"sites": {"Ir1": {"isomer_shift_mm_per_s": 1.26, "quadrupole_splitting_mm_per_s": 1.35, "Vzz_1e21_V_per_m2": 8.76, "asymmetry": 0.03, "Vzz_axis": "along c", "contact_hyperfine_field_T": null}, "Ir2": {"isomer_shift_mm_per_s": 1.24, "quadrupole_splitting_mm_per_s": 1.46, "Vzz_1e21_V_per_m2": 9.48, "asymmetry": 0.02, "Vzz_axis": "along c", "contact_hyperfine_field_T": null}, "Ir3": {"isomer_shift_mm_per_s": 0.78, "quadrupole_splitting_mm_per_s": 3.22, "Vzz_1e21_V_per_m2": 20.9, "asymmetry": 0.0, "Vzz_axis": "along c", "contact_hyperfine_field_T": null}}, "mean_isomer_shift_mm_per_s": 1.06}, "structure": {"cell": {"a": 2.787, "c": 17.642}, "sites": [["V", "2g", 0, 0, 0.1015], ["V", "2g", 0, 0, 0.3053], ["Ir", "1c", 0.5, 0.5, 0], ["Ir", "2h", 0.5, 0.5, 0.2023], ["Ir", "2h", 0.5, 0.5, 0.4045], ["Al", "1b", 0, 0, 0.5]], "relaxed_in": "r²SCAN", "starting_structure": "a calculated one from the Alexandria database"}, "ground_state": {"method": "r²SCAN", "program": "dft", "energy_above_hull_meV_per_atom": 36, "magnetic_order": "antiferromagnetic"}, "notes_on_the_results": {"notes": ["The parameters are for atoms at rest. Velocities are for the γ ray of 73 keV. The splitting has the sign of eQVzz, for the ground level's tabulated quadrupole moment Q of +751 mb (Stone, IAEA, INDC(NDS)-0833, 2021). A site's number counts its element's sites in the structure's order.", "At Ir1, a coarser mesh of k-points changes the quadrupole splitting by 0.07 mm/s.", "At Ir1 the calculation gives a contact hyperfine field of size 16.0 T.", "At Ir2 the calculation gives a contact hyperfine field of size 15.2 T.", "At Ir3 the calculation gives a contact hyperfine field of size 11.8 T.", "By Löwdin's projections in the DFT code, Ir1's d orbitals hold 7.95 electrons, and dxy + dx²−y² − (dxz + dyz)/2 − dz² is −0.04, with z along the axis of Vzz; Ir2's d orbitals hold 7.95 electrons, and dxy + dx²−y² − (dxz + dyz)/2 − dz² is −0.05, with z along the axis of Vzz; Ir3's d orbitals hold 8.07 electrons, and dxy + dx²−y² − (dxz + dyz)/2 − dz² is −0.05, with z along the axis of Vzz. These counts move charge from anions to cations, so they compare only between sites with like neighbours, and to about 0.03 electron. A positive imbalance makes Vzz more positive, but uneven p orbitals, which aren't counted, often outweigh it.", "The isomer shift is against Ir metal, from the density at the nucleus by a straight line that is fitted to the measured shifts of 7 sites. So few sites make the known error itself unsure, and five of them are complex ions, which we calculated in salts of our own choice.", "The remaining notes are on the crystal's structure and ground state.", "In its magnetic order, a distortion shifts atoms by up to 0.02 Å, which is averaged out in the structure that is given."]}, "run_times": {"this_property": ["r²SCAN single point with electric field gradients (40 atoms, 180 k-points, spin-polarised): 2.9 min on 16 vCPUs (Intel Xeon).", "r²SCAN single point with electric field gradients on a coarser k-mesh as a check (40 atoms, 108 k-points, spin-polarised): 2.7 min on 16 vCPUs (Intel Xeon).", "r²SCAN single point (40 atoms, 200 k-points, spin-polarised): 3.2 min on 16 vCPUs (AMD EPYC).", "Together these used 2.4 vCPU-hours."]}}